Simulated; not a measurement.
{"formula": "RuS3O9", "space_group": "Cc", "property": "elastic stiffness", "method": {"name": "r²SCAN, from the stresses under strains of about 1% with the atoms relaxed, at 0 K", "program": "dft", "known_error": "In our tests of r²SCAN on semiconductors and insulators without moments, the bulk modulus was typically 6% from the measured one (167 crystals), and the shear modulus 4%, mostly too high (57)."}, "notes": ["The constants are the independent ones, in Voigt's notation, with x along a and y in the plane of a and b.", "The first three moduli are a polycrystal's, as Hill's means of Reuss's and Voigt's bounds, and they give the sound speeds and the Debye temperature. The hydrostatic bulk modulus is a single crystal's, in the limit of zero pressure. The minimum conductivity is Cahill's estimate of what vibrations alone would carry in the same solid fully disordered, at high temperature, and isn't the crystal's.", "An elastically stable crystal can still have unstable vibrations.", "The remaining notes are on the crystal's structure and ground state.", "The gap in r²SCAN is typically 20 to 30% too narrow, by our tests."], "values": {"bulk_modulus_GPa": 29.8, "shear_modulus_GPa": 20.0, "young_modulus_GPa": 49.0, "poisson_ratio": 0.23, "elastically_stable": true, "elastic_constants_GPa": {"C11": 63.3, "C12": 21.7, "C13": 8.4, "C22": 50.3, "C23": 16.2, "C33": 65.9, "C44": 13.1, "C55": 24.1, "C66": 24.8, "C15": -10.0, "C25": -5.8, "C35": 3.4, "C46": -3.6}, "density_g_per_cm3": 3.2, "hydrostatic_bulk_modulus_GPa": 29.4, "bulk_modulus_bounds_GPa": [29.4, 30.2], "shear_modulus_bounds_GPa": [18.7, 21.3], "universal_anisotropy_index": 0.71, "bulk_over_shear_modulus": 1.49, "young_moduli_along_x_y_z_GPa": [51.4, 39.6, 59.3], "linear_compressibilities_along_x_y_z_per_TPa": [11.1, 12.4, 10.4], "longitudinal_sound_speed_km_per_s": 4.2, "transverse_sound_speed_km_per_s": 2.5, "mean_sound_speed_km_per_s": 2.77, "debye_temperature_K": 345, "minimum_lattice_thermal_conductivity_W_per_m_K": 0.9}, "structure": {"cell": {"a": 12.879, "b": 7.667, "c": 9.354, "beta": 130.02}, "sites": [["Ru", "4a", 0, 0.2332, 0], ["S", "4a", 0.0952, 0.4214, 0.7863], ["S", "4a", 0.2016, 0.0563, 0.2265], ["S", "4a", 0.3408, 0.4531, 0.633], ["O", "4a", 0.0245, 0.4252, 0.8637], ["O", "4a", 0.0626, 0.2778, 0.6686], ["O", "4a", 0.0945, 0.4049, 0.2226], ["O", "4a", 0.1657, 0.1094, 0.0442], ["O", "4a", 0.2551, 0.3991, 0.9656], ["O", "4a", 0.2556, 0.3093, 0.5897], ["O", "4a", 0.3307, 0.1303, 0.3974], ["O", "4a", 0.3807, 0.4491, 0.2956], ["O", "4a", 0.4583, 0.4217, 0.6457]], "relaxed_in": "r²SCAN", "starting_structure": "a calculated one from the Alexandria database"}, "ground_state": {"method": "r²SCAN", "program": "dft", "energy_above_hull_meV_per_atom": 45, "magnetic_order": "none"}, "run_times": {"this_property": ["r²SCAN relaxation in a fixed cell for the elastic constants, 9 runs (26 atoms, 63 k-points): from 27 s (4 steps) to 89 s (8 steps) on 16 vCPUs (Intel Xeon), summing to 7.8 min."]}}